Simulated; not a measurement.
{"formula": "RbCl", "space_group": "Fm-3m", "property": "relaxed structure and ground state", "method": {"name": "rVV10", "program": "VASP 6.6.1", "in_general": "The crystal is relaxed with density functional theory in VASP, a plane-wave PAW code, using rVV10, a nonlocal van der Waals functional, with spin. DFT starts from a learned potential's guess (PET-MAD or PET-OMat) where that lies near the starting structure, and from the starting structure too where the guess goes far. A few collinear magnetic orders are tried wherever a moment survives, and the relaxation keeps the starting symmetry unless such an order lowers it. All this is at 0 K, for perfectly ordered crystals, without zero-point energy, spin–orbit coupling or a Hubbard U. VASP gives the energies, forces and stresses, and our own optimiser moves the atoms and the cell, with the stress corrected for the finite cutoff."}, "structure": {"cell": {"a": 6.549}, "sites": [["Rb", "4a", 0, 0, 0], ["Cl", "4b", 0.5, 0.5, 0.5]], "relaxed_in": "rVV10", "starting_structure": "a measured one from the Crystallography Open Database", "before_relaxation": {"space_group": "Fm-3m", "cell": {"a": 6.579}, "sites": [["Rb", "4a", 0, 0, 0], ["Cl", "4b", 0.5, 0.5, 0.5]]}}, "values": {"volume_Å3_per_atom": 35.12, "density_g_per_cm3": 2.86, "formation_energy_eV_per_atom": -2.14, "band_gap_eV": 4.59, "least_direct_gap_eV": 4.59, "magnetic_order": "none"}, "measured": ["Measured at an unlisted temperature: a = 6.579 Å (source paper unknown; COD 9009736). That cell is probably in the old kX units, and so may be 0.2% too short. The relaxed volume is 1.4% smaller."], "notes_on_the_results": {"notes": ["Relaxed RbCl: space group Fm-3m, 2 atoms in the primitive cell, 35.12 Å³ per atom, 2.86 g/cm³", "Neighbours: Rb has 6 Cl at 3.27 Å [RbCl₆ octahedron]. Cl has 6 Rb at 3.27 Å.", "Formation energy: −2.140 eV per atom, from bcc Rb (space group Im-3m) and Cl₂ molecules.", "Magnetism: no moments survive from a start with parallel spins.", "Band gap (rVV10): 4.59 eV, direct, at Γ."]}, "run_times": {"this_calculation": ["VASP, rVV10 single point (2 atoms, 4×4×4 k-mesh, spin-polarised, light settings): 12 s on 16 vCPUs (Intel Xeon).", "The learned potential PET-OMat, finite-difference Hessian to precondition DFT's relaxation, 2 runs (2 atoms): 8 s each on 4 vCPUs (AMD EPYC).", "VASP, rVV10 relaxation, 2 runs (2 atoms): 37 s (7×7×7 k-mesh, 3 steps) and 48 s (4×4×4 k-mesh, 4 steps) on 16 vCPUs.", "VASP, rVV10 single point with band energies (2 atoms, 5×5×5 k-mesh, bands at 49 k-points): 19 s on 16 vCPUs (Intel Xeon).", "Together these used 32 vCPU-minutes."]}}